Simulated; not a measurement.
{"formula": "MgHgTe2", "space_group": "I-42d", "property": "quasiparticle band gap", "method": {"name": "G₀W₀ from r²SCAN, without phonons or spin–orbit coupling, but for the values that name the coupling", "program": "dft", "known_error": "In our tests on 16 semiconductors with heavy atoms, none an oxide, G₀W₀ from r²SCAN missed the measured band gap by 0.2 eV on average without spin–orbit coupling, and by 0.13 with it."}, "notes": ["For the gap with spin–orbit coupling, each band edge is moved as the coupling moves it in r²SCAN.", "The DFT code gives the quasiparticle levels, and our own scripts extrapolate them in plane waves and k-points and interpolate them onto a denser mesh of k-points."], "values": {"band_gap_eV": 1.92, "gap_type": "direct", "valence_top_at": "Γ", "conduction_bottom_at": "Γ", "least_direct_gap_eV": 1.92, "numerical_error_eV": 0.06, "quasiparticle_weight_at_valence_top": 0.77, "quasiparticle_weight_at_conduction_bottom": 0.79, "gap_between_the_same_states_in_r²SCAN_eV": 1.3, "gap_between_the_same_states_with_bare_exchange_eV": 6.3, "band_gap_with_spin_orbit_eV": 1.68, "least_direct_gap_with_spin_orbit_eV": 1.68}, "structure": {"cell": {"a": 6.464, "c": 13.029}, "sites": [["Mg", "4a", 0, 0, 0], ["Hg", "4b", 0, 0, 0.5], ["Te", "8d", 0.2431, 0.25, 0.125]], "relaxed_in": "r²SCAN+rVV10", "starting_structure": "a calculated one from the Alexandria database"}, "ground_state": {"method": "r²SCAN+rVV10", "program": "dft", "energy_above_hull_meV_per_atom": 15, "band_gap_eV": 1.26, "band_gap_with_spin_orbit_eV": 1.02, "magnetic_order": "none"}, "notes_on_the_results": {"notes": ["G₀W₀ starts from r²SCAN without rVV10, whose gap on this structure is 1.30 eV.", "On 75 k-points, with the screening and the empty bands cut off at 100 eV, G₀W₀'s gap is an unconverged 1.85 eV. Extrapolating the mesh, from 27 and 75 points, changes that by +0.02 eV. Extrapolating the basis, by runs with harder PAW files and cutoffs of up to 260 eV on a coarser mesh, and by a remainder that is fitted to higher cutoffs in small cells, changes it by +0.05 eV. The numerical error is about ±0.06 eV, mostly from the basis."]}, "run_times": {"this_property": ["G₀W₀@r²SCAN quasiparticle energies with their ground state, 4 runs (8 atoms): from 13 s (4 k-points, 680 bands, 100 eV screening cutoff) to 42 s (3×3×3 k-mesh, 680 bands, 100 eV screening cutoff) on 4 vCPUs (AMD EPYC), summing to 1.9 min.", "G₀W₀@r²SCAN quasiparticle energies with their ground state, 2 runs (8 atoms): 52 s (75 k-points, 680 bands, 100 eV screening cutoff) and 53 s (4 k-points, 2,653 bands, 260 eV screening cutoff) on 16 vCPUs (AMD EPYC).", "r²SCAN+rVV10 single point with band energies (8 atoms, 32 k-points, bands at 10 k-points): 8 s on 4 vCPUs (AMD EPYC).", "r²SCAN single point, 2 runs (8 atoms): 9 s (32 k-points) and 13 s (147 k-points) on 4 vCPUs (AMD EPYC).", "r²SCAN single point with band energies, 2 runs (8 atoms, 32 k-points): 9 s (bands at 3 k-points) and 13 s (bands at 39 k-points) on 4 vCPUs (AMD EPYC).", "r²SCAN+SOC single point with band energies (8 atoms, 32 k-points, with a search for the band edges over many further k-points): 13 s on 16 vCPUs (AMD EPYC).", "Together these used 42 vCPU-minutes."]}}